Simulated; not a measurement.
{"formula": "CuGaO2", "space_group": "R-3m", "property": "the optical frequencies, with the atoms that move in each", "method": {"name": "lattice dynamics at Γ, starting from the crystal as relaxed in vdW-DF2", "program": "VASP 6.6.1", "run_in": "vdW-DF2", "as_run": ["VASP calculated the vibrations at Γ from displacements in vdW-DF2, for the relaxed crystal."], "in_general": "The harmonic frequencies at the zone centre of the primitive cell are calculated in the ground state's own method and magnetic order, for a metal or an insulator. They leave out the longitudinal shift, anharmonicity and the rest of the zone, so they can't show that a crystal is stable. Against 15 or more crystals' measurements, r²SCAN's and HSE06's highest frequency was typically 2 or 3% off, more if soft. Our DFT code gives the force constants, or VASP the forces on displaced atoms, from which our own scripts take them. The scripts impose the crystal's symmetry and the acoustic sum rule, and find the modes."}, "notes": ["VASP calculated the vibrations at Γ from displacements in vdW-DF2, for the relaxed crystal."], "values": {"lowest_optical_vibration_at_Γ_in_cm⁻¹": 124, "highest_vibration_at_Γ_without_the_longitudinal_shift_in_cm⁻¹": 639}, "structure": {"cell": {"a": 3.092, "c": 17.594}, "sites": [["Cu", "3a", 0, 0, 0], ["Ga", "3b", 0, 0, 0.5], ["O", "6c", 0, 0, 0.1082]], "relaxed_in": "vdW-DF2", "starting_structure": "a calculated one from the Materials Project"}, "notes_on_the_results": {"notes": ["Optical vibrations at Γ in cm⁻¹, each with the element that has the largest share of its kinetic energy: 124 (×2, 59% Cu), 317 (52% Ga), 325 (×2, 100% O), 329 (×2, 78% O), 547 (80% O), 639 (100% O). In a polar crystal these are the transverse frequencies.", "Each element's frequency in cm⁻¹, if one of its atoms moved in every primitive cell, all in step, with the other atoms held, as a root mean square over sites and directions: Cu 195, Ga 203 and O 414. That leaves out the forces between an atom and its own copies, the nearest 3.1 Å away, so an atom that moved alone could be far faster. The root mean square of all the frequencies at Γ, with the three acoustic ones as zero, is 325 cm⁻¹."]}, "run_times": {"this_calculation": ["VASP, vdW-DF2 forces in one displaced cell for Γ phonons, 4 runs (4 atoms, 500 k-points): 53 to 68 s each on 16 vCPUs, summing to 4.0 min."]}}